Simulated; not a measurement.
{"formula": "Pd4Au3Bi2", "space_group": "C2/m", "property": "optical response and colour of a metal", "method": {"name": "r²SCAN", "program": "dft", "known_error": "In our tests on 21 metals, its reflectance near 633 nm missed the measured one by 4 percentage points in the median, but by 19 to 28 in copper, TiN and AuAl₂, and in an earlier test by 38 in VN."}, "notes": ["The spectrum is that of independent particles, without local fields or spin–orbit coupling. The free electrons' damping isn't calculated, but taken as 0.1 eV. The transitions between bands are smeared by 0.1 eV, and their lifetimes, which would smooth peaks and dips, are left out.", "A reflectance is a flat surface's at normal incidence, and the colour is that of its mirror reflection in daylight. They and ε are means over polarisations. The film is free-standing and has that mean ε, and the sunlight is AM1.5G. The sphere is far smaller than the wavelength, and a value for a range is a mean over photon energy.", "r²SCAN puts the filled d bands of Au too high, so any transitions from them begin too low, in a true metal by some tenths of an eV.", "The lowest plasmon is taken as the first energy at which ε₁ rises through zero with an ε₂ under 2, or under 5 if that zero is sharp."], "values": {"unscreened_plasma_energy_of_free_electrons_eV": 5.31, "least_unscreened_plasma_energy_over_polarisations_eV": 4.1, "polarisation_of_plasmon_and_onset": "in the direction in which the crystal conducts best", "lowest_plasmon_eV": null, "interband_onset_eV": null, "reflectance_percent": {"450 nm": 49, "550 nm": 56, "633 nm": 59, "650 nm": 59}, "permittivity_at_633_nm": {"ε1": -5.7, "ε2": 18}, "interband_ε2": {"0.5 eV": 93, "0.75 eV": 46, "1 eV": 25, "1.25 eV": 22, "1.5 eV": 24, "2 eV": 17, "3 eV": 13, "5 eV": 7.2}, "plasmonic_quality_−ε1/ε2_at_633_nm": 0.31, "colour_CIELAB": {"L*": 79, "a*": 1, "b*": 6, "C*": 6}, "sunlight_absorbed_by_an_opaque_piece_percent": 37, "daylight_through_a_10_nm_film_percent": 27, "width_of_hyperbolic_range_eV": 0.0, "absorption_of_a_small_sphere_in_water_um2_per_um3": {"400 to 700 nm": 18, "700 to 1350 nm": 5.3}, "mean_interband_ε2_from_800_to_2500_nm": 36}, "structure": {"cell": {"a": 8.045, "b": 4.628, "c": 8.817, "beta": 90.26}, "sites": [["Pd", "4i", 0.0003, 0, 0.3345], ["Pd", "4i", 0.3336, 0, 0.1187], ["Au", "2a", 0, 0, 0], ["Au", "4i", 0.3336, 0, 0.4507], ["Bi", "4i", 0.3331, 0, 0.7878]], "relaxed_in": "r²SCAN", "starting_structure": "a calculated one from the Alexandria database"}, "ground_state": {"method": "r²SCAN", "program": "dft", "energy_above_hull_meV_per_atom": 59, "magnetic_order": "none"}, "notes_on_the_results": {"notes": ["The free electrons' plasma energy is 5.31 eV (5.8 along b, 5.8 along a and 4.1 along c). The plasmon is given for light polarised in the direction in which the crystal conducts best. That polarisation's ε₁ first rises through zero at 10.28 eV, but with an ε₂ of 2.5 that is too damped to count as a plasmon. With such a loss a zero counts only if its width is under a fifth of its energy, and this one's width is more than that energy. That polarisation has no plasmon up to 24 eV.", "For light polarised in the direction in which the crystal conducts best, the ε₂ of the transitions between bands is already over 1 at 0.3 eV, the lowest energy that is looked at, so no onset is given.", "At 633 nm, depending on the polarisation, the reflectance runs from 58 to 61%, a contrast of 3 points.", "The absorption of a small sphere of it in water has no strong, clear peak between 0.5 and 5 eV, but rises to 69 μm² per μm³ by 5 eV. The sphere's plasmon needs ε₁ near −3.5 and a small ε₂.", "The remaining notes are on the crystal's structure and ground state.", "The crystal's structure is within 0.1 Å of space group P-3m1."]}, "run_times": {"this_property": ["r²SCAN single point with independent-particle optics (9 atoms, 360 k-points, 151 bands, k·p interpolation between the k-points): 3.4 min on 4 vCPUs (AMD EPYC)."]}}